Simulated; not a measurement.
{"formula": "RbMnSb", "space_group": "P4/nmm", "property": "dielectric response", "method": {"name": "r²SCAN+rVV10 finite displacements for the vibrations and the Born charges, by forces and Berry phases, and PBEsol+U (U = 3.9 eV on Mn) perturbation theory for the electronic permittivity, at 0 K, in its magnetic order", "program": "dft", "known_error": "In our tests on magnetic insulators, nearly all with a U, PBEsol's electronic permittivity on its own structures was typically 17% above the measured one (17 crystals, whose mean errors ran from 5 to 40%), and in CrN, where it stood in as it does here, both permittivities were about 35% above those of one measured film."}, "notes": ["The indices and the reflectance, at normal incidence, hold well below the gap and above the vibrations, and the polarisability is by Clausius and Mossotti's relation. A single permittivity is a mean over directions, and the single index and the reflectance follow from the mean electronic permittivity. The principal indices are listed lowest first, and the birefringence is their spread.", "Tensors have x along a and y in the plane of a and b, and a Born tensor is that of the atom at its site's listed position, with a row for each direction of the field.", "The listed frequencies are harmonic, at Γ and transverse, with each degenerate set given once. Stability away from Γ wasn't calculated.", "The values leave out spin–orbit coupling.", "The remaining notes are on the crystal's structure and ground state.", "Without a U, the gap in r²SCAN+rVV10 of a compound with moments on an open d shell can be several times too narrow.", "With spin–orbit coupling a gap in r²SCAN+rVV10 is usually too narrow, so it needn't be nearer the real one than the gap without.", "r²SCAN+rVV10 can choose the wrong magnetic order, or give one to a crystal that really has none."], "caution": "Some of these results are doubtful; see the notes after them.", "structure": {"origin_choice": 2, "cell": {"a": 4.694, "c": 8.447}, "sites": [["Rb", "2c", 0.25, 0.25, 0.3524], ["Mn", "2a", 0.75, 0.25, 0], ["Sb", "2c", 0.25, 0.25, 0.8187]], "relaxed_in": "r²SCAN+rVV10", "starting_structure": "a measured one from the Crystallography Open Database"}, "values": {"static_permittivity": 11.0, "electronic_permittivity": 8.21, "ionic_permittivity": 2.79, "refractive_index": 2.87, "principal_refractive_indices": [2.491, 3.036, 3.036], "birefringence": 0.545, "reflectance_below_the_gap": 0.233, "electronic_polarisability_Å3_per_formula_unit": 15.7, "static_permittivity_tensor": [[12.1, 0, 0], [0, 12.1, 0], [0, 0, 8.71]], "electronic_permittivity_tensor": [[9.22, 0, 0], [0, 9.22, 0], [0, 0, 6.21]], "born_charges_e": [{"site": "Rb", "mean": 1.11, "tensor": [[1.01, 0, 0], [0, 1.01, 0], [0, 0, 1.31]]}, {"site": "Mn", "mean": 1.24, "tensor": [[1.72, 0, 0], [0, 1.72, 0], [0, 0, 0.26]]}, {"site": "Sb", "mean": -2.34, "tensor": [[-2.73, 0, 0], [0, -2.73, 0], [0, 0, -1.57]]}], "infrared_active_frequencies_cm-1": [86, 88, 169, 194], "permittivity_that_each_adds": [0.8, 0.54, 1.41, 0.04], "other_optical_frequencies_cm-1": [63, 83, 90, 119, 147, 167], "highest_polar_longitudinal_frequency_cm-1": 196}, "ground_state": {"method": "r²SCAN+rVV10", "program": "dft", "energy_above_hull_meV_per_atom": 0, "magnetic_order": "antiferromagnetic"}, "notes_on_the_results": {"notes": ["Perturbation theory here doesn't take r²SCAN with spin, so the electronic permittivity is PBEsol+U's, on the same structure. HSE06 gave no electronic permittivity. The response to a field didn't converge with the k-points of our usual mesh, and no finer one was run. So PBEsol stood in for HSE06, with a U of 3.9 eV on Mn. In our tests PBEsol+U's value was 8 to 34% above HSE06's in seven magnets, and 81% in one with a narrow gap, so it doesn't compare well with another crystal's in HSE06.", "Of the 2.79 that the ions add to the mean permittivity, 1.41 comes from the vibration at 169 cm⁻¹ (kinetic energy 65% Mn and 35% Sb), 0.80 from that at 86 cm⁻¹ (67% Rb and 28% Sb) and 0.54 from that at 88 cm⁻¹ (67% Rb, 19% Sb and 14% Mn). The polar vibrations' mean frequency, weighted by what each adds and taken over inverse squares, is 110 cm⁻¹.", "The lowest optical vibration's kinetic energy is 51% Rb and 40% Sb, and the highest one's 74% Mn and 26% Sb.", "With so narrow a gap the electronic permittivity can be far off.", "Whether it has a gap depends on its magnetic state, since it is a metal in at least one other that was tried.", "The structure's symmetry forbids piezoelectricity.", "For comparison, the crystal was relaxed again and calculated wholly in PBEsol, with a U of 3.9 eV on Mn, without dispersion forces. Its volume there is 2.6% larger. Its gap on the k-mesh is then 1.06 eV. That gives a mean electronic permittivity of 8.19 and a static one of 11.8, with the lowest vibration at 62 cm⁻¹. That relaxation, and any run in PBEsol with phonons or Berry phases, count in this record's times, but not in its values.", "A separate calculation in HSE06, on the structure that is given, and free to go on to a finer k-mesh, gave a mean electronic permittivity of 7.09."]}, "run_times": {"this_property": ["r²SCAN+rVV10 finite-difference Γ-point phonons with their ground state (12 atoms, 64 k-points, spin-polarised): 97 s on 16 vCPUs (Intel Xeon).", "r²SCAN+rVV10 single point with Berry-phase polarisation, 9 runs (12 atoms, 192 k-points, spin-polarised): 15 s to 1.8 min each on 16 vCPUs, summing to 6.8 min.", "HSE06 single point (12 atoms, 32 k-points, spin-polarised): 34 s on 16 vCPUs (Intel Xeon).", "HSE06 DFPT permittivity and Born charges with their ground state (12 atoms, 32 k-points, spin-polarised): 24 min on 32 vCPUs (Intel Xeon).", "PBEsol+U single point, 3 runs (12 atoms, spin-polarised): from 10 s (32 k-points) to 22 s (128 k-points) on 4 vCPUs (Intel Xeon), summing to 53 s.", "PBEsol+U single point with band energies, 2 runs (12 atoms, 128 k-points, spin-polarised): 9 s (bands at 26 k-points) and 22 s (bands at 64 k-points) on 16 vCPUs (Intel Xeon).", "PBEsol+U single point with band energies, 4 runs (12 atoms, 128 k-points, spin-polarised): from 17 s (bands at 3 k-points) to 27 s (bands at 9 k-points) on 4 vCPUs (Intel Xeon), summing to 89 s.", "PBEsol+U DFPT permittivity and Born charges with their ground state (12 atoms, 64 k-points, 300-point k-mesh for the density and further k-points of its own for the field's response, spin-polarised): 86 s on 32 vCPUs (Intel Xeon).", "PBEsol+U relaxation (12 atoms, 32 k-points, spin-polarised, 5 steps): 20 s on 4 vCPUs (Intel Xeon).", "PBEsol+U DFPT Γ-point phonons, permittivity and Born charges with their ground state (12 atoms, 64 k-points, 300-point k-mesh for the density and further k-points of its own for the field's response, spin-polarised): 2.3 min on 32 vCPUs (Intel Xeon).", "Together these used 18 vCPU-hours."]}}